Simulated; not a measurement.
{"series": "added H (3/2 for each (1×1) cell), on bare fcc (100) faces of the class: metal", "what_changes": "the material, and with it the slab's cell and thickness", "about": "These values are gathered from the members' own records, and the series may have further members that aren't given here. A pair of members is compared in the methods that have both. The methods disagree on it if two put it in opposite orders, each by more than any stated margin, and it's otherwise too close to tell if one is within that margin. Signs are counted likewise. A percentage is null where the mean size is within the margin. Agreement between methods doesn't show that they're right.", "quantities": [{"quantity": "the mean energy of 1/2 H₂(g) → H(surface), in eV", "methods_and_checks": [{"for": ["bare Ag(100), at 18.1 per nm²", "bare Al(100), at 18.9 per nm²", "bare Au(100), at 17.8 per nm²", "bare Cu(100), at 23.7 per nm²", "bare Ir(100), at 20.4 per nm²", "bare Pd(100), at 19.8 per nm²", "bare Rh(100), at 20.9 per nm²"], "about": "r²SCAN+rVV10, on the lowest structures that a search on learned potentials and DFT's relaxations found. A mean or a change counts from the starting surface. RPBE and rev-vdW-DF2 are single points on the r²SCAN+rVV10 structures and lattice, and of those only rev-vdW-DF2 has dispersion. The cell keeps the untreated lattice, so a modified layer can be strained. Energies have no zero-point, thermal or spin–orbit terms, and none is a barrier. Against measurements, r²SCAN+rVV10 overbound atoms on metals by a mean 12% of their bonds (28% for halogens), where RPBE erred by 5%, and its shifts of levels were off by 38%. Both missed our marks."}, {"for": ["bare Ni(100), at 25.0 per nm²"], "about": "r²SCAN+rVV10, on the lowest structures that a search on learned potentials and DFT's relaxations found. A mean or a change counts from the starting surface. The cell keeps the untreated lattice, so a modified layer can be strained. Energies have no zero-point, thermal or spin–orbit terms, and none is a barrier. Against measurements, r²SCAN+rVV10 overbound atoms on metals by a mean 12% of their bonds (28% for halogens), where RPBE erred by 5%, and its shifts of levels were off by 38%. Both missed our marks."}], "members": [{"member": "bare Ag(100), at 18.1 per nm²", "note": "Back bonds broken in the cell: 21. Added atoms that lie beneath a neighbour: 0. Atoms other than H, N, O, S and halogens that lie over 1.2 Å from the starting places that they best match: 8 Ag (up to 1.6 Å). With so many moved, another matching of the atoms could give far fewer broken and new bonds. New bonds among the surface's own atoms: 12 Ag–Ag.", "r²SCAN+rVV10": 0.28, "RPBE": 0.47, "rev-vdW-DF2": 0.35}, {"member": "bare Al(100), at 18.9 per nm²", "note": "The added atoms lie on the surface, and break none of its back bonds.", "r²SCAN+rVV10": -0.04, "RPBE": 0.16, "rev-vdW-DF2": 0.03}, {"member": "bare Au(100), at 17.8 per nm²", "note": "Back bonds broken in the cell: 26. Added atoms that lie beneath a neighbour: 0. Atoms other than H, N, O, S and halogens that lie over 1.2 Å from the starting places that they best match: 4 Au (up to 1.4 Å).", "r²SCAN+rVV10": 0.17, "RPBE": 0.35, "rev-vdW-DF2": 0.24}, {"member": "bare Cu(100), at 23.7 per nm²", "note": "Back bonds broken in the cell: 24. Added atoms that lie beneath a neighbour: 4. Atoms other than H, N, O, S and halogens that lie over 1.2 Å from the starting places that they best match: 8 Cu (up to 1.8 Å). With so many moved, another matching of the atoms could give far fewer broken and new bonds. New bonds among the surface's own atoms: 12 Cu–Cu.", "r²SCAN+rVV10": -0.06, "RPBE": 0.17, "rev-vdW-DF2": 0.05}, {"member": "bare Ir(100), at 20.4 per nm²", "note": "The added atoms lie on the surface, and break none of its back bonds.", "r²SCAN+rVV10": -0.71, "RPBE": -0.42, "rev-vdW-DF2": -0.56}, {"member": "bare Ni(100), at 25.0 per nm²", "note": "Back bonds broken in the cell: 8. Added atoms that lie beneath a neighbour: 8. Atoms other than H, N, O, S and halogens that lie over 1.2 Å from the starting places that they best match: 4 Ni (up to 1.3 Å). New bonds among the surface's own atoms: 8 Ni–Ni. Its own record lists a doubt.", "r²SCAN+rVV10": -0.39, "RPBE": -0.19, "rev-vdW-DF2": -0.34}, {"member": "bare Pd(100), at 19.8 per nm²", "note": "Back bonds broken in the cell: 0. Added atoms that lie beneath a neighbour: 4. A structure with no broken back bond, and no added atom beneath a neighbour, is within 0.01 eV for each added atom, which is too near to rank. Its own record lists a doubt.", "r²SCAN+rVV10": -0.42, "RPBE": -0.2, "rev-vdW-DF2": -0.34}, {"member": "bare Rh(100), at 20.9 per nm²", "note": "The added atoms lie on the surface, and break none of its back bonds. Its own record lists a doubt.", "r²SCAN+rVV10": -0.55, "RPBE": -0.26, "rev-vdW-DF2": -0.43}], "agreement": {"margin": 0.03, "RPBE against r²SCAN+rVV10": {"on_each_member's_sign": {"agree": 6, "disagree": 2}, "on_each_pair's_order": {"agree": 26, "disagree": 0, "too_close_to_tell": 2}, "mean_difference": 0.225, "mean_absolute_difference_as_percent_of_the_mean_size": 68.7, "mean_absolute_difference_in_changes_between_members_as_percent_of_their_mean_size": 11.5}, "rev-vdW-DF2 against r²SCAN+rVV10": {"on_each_member's_sign": {"agree": 6, "disagree": 1, "too_close_to_tell": 1}, "on_each_pair's_order": {"agree": 26, "disagree": 0, "too_close_to_tell": 2}, "mean_difference": 0.09, "mean_absolute_difference_as_percent_of_the_mean_size": 27.5, "mean_absolute_difference_in_changes_between_members_as_percent_of_their_mean_size": 9.0}}}, {"quantity": "the change of the work function, in eV", "methods_and_checks": [{"for": ["bare Ag(100), at 18.1 per nm²", "bare Au(100), at 17.8 per nm²", "bare Cu(100), at 23.7 per nm²", "bare Pd(100), at 19.8 per nm²"], "about": "r²SCAN+rVV10, on the lowest structures that a search on learned potentials and DFT's relaxations found. A mean or a change counts from the starting surface. RPBE and rev-vdW-DF2 are single points on the r²SCAN+rVV10 structures and lattice, and of those only rev-vdW-DF2 has dispersion. The cell keeps the untreated lattice, so a modified layer can be strained. Energies have no zero-point, thermal or spin–orbit terms, and none is a barrier. Against measurements, r²SCAN+rVV10 overbound atoms on metals by a mean 12% of their bonds (28% for halogens), where RPBE erred by 5%, and its shifts of levels were off by 38%. Both missed our marks. A rebuilt layer's shift of levels depends on the structure that its search ended in, which all the methods share. In 76 such layers a second search moved it by a mean 22% (0.24 eV) in r²SCAN+rVV10, and by up to 2 eV, with a change of sign. It moved 78 plain overlayers' shifts by a mean 4%, and seven of those by 0.05 to 0.5 eV."}, {"for": ["bare Al(100), at 18.9 per nm²", "bare Ir(100), at 20.4 per nm²", "bare Rh(100), at 20.9 per nm²"], "about": "r²SCAN+rVV10, on the lowest structures that a search on learned potentials and DFT's relaxations found. A mean or a change counts from the starting surface. RPBE and rev-vdW-DF2 are single points on the r²SCAN+rVV10 structures and lattice, and of those only rev-vdW-DF2 has dispersion. The cell keeps the untreated lattice, so a modified layer can be strained. Energies have no zero-point, thermal or spin–orbit terms, and none is a barrier. Against measurements, r²SCAN+rVV10 overbound atoms on metals by a mean 12% of their bonds (28% for halogens), where RPBE erred by 5%, and its shifts of levels were off by 38%. Both missed our marks."}, {"for": ["bare Ni(100), at 25.0 per nm²"], "about": "r²SCAN+rVV10, on the lowest structures that a search on learned potentials and DFT's relaxations found. A mean or a change counts from the starting surface. The cell keeps the untreated lattice, so a modified layer can be strained. Energies have no zero-point, thermal or spin–orbit terms, and none is a barrier. Against measurements, r²SCAN+rVV10 overbound atoms on metals by a mean 12% of their bonds (28% for halogens), where RPBE erred by 5%, and its shifts of levels were off by 38%. Both missed our marks. A rebuilt layer's shift of levels depends on the structure that its search ended in, which all the methods share. In 76 such layers a second search moved it by a mean 22% (0.24 eV) in r²SCAN+rVV10, and by up to 2 eV, with a change of sign. It moved 78 plain overlayers' shifts by a mean 4%, and seven of those by 0.05 to 0.5 eV."}], "members": [{"member": "bare Ag(100), at 18.1 per nm²", "r²SCAN+rVV10": 0.5, "RPBE": 0.47, "rev-vdW-DF2": 0.4}, {"member": "bare Al(100), at 18.9 per nm²", "r²SCAN+rVV10": -0.2, "RPBE": -0.15, "rev-vdW-DF2": -0.11}, {"member": "bare Au(100), at 17.8 per nm²", "r²SCAN+rVV10": -0.19, "RPBE": -0.15, "rev-vdW-DF2": -0.27}, {"member": "bare Cu(100), at 23.7 per nm²", "r²SCAN+rVV10": 0.42, "RPBE": 0.42, "rev-vdW-DF2": 0.33}, {"member": "bare Ir(100), at 20.4 per nm²", "r²SCAN+rVV10": -0.56, "RPBE": -0.49, "rev-vdW-DF2": -0.58}, {"member": "bare Ni(100), at 25.0 per nm²", "note": "Its own record lists a doubt.", "r²SCAN+rVV10": 0.12, "RPBE": 0.15, "rev-vdW-DF2": 0.13}, {"member": "bare Pd(100), at 19.8 per nm²", "note": "Its own record lists a doubt.", "r²SCAN+rVV10": 0.21, "RPBE": 0.15, "rev-vdW-DF2": 0.13}, {"member": "bare Rh(100), at 20.9 per nm²", "note": "Its own record lists a doubt.", "r²SCAN+rVV10": 0.29, "RPBE": 0.3, "rev-vdW-DF2": 0.15}], "agreement": {"margin": 0.03, "RPBE against r²SCAN+rVV10": {"on_each_member's_sign": {"agree": 8, "disagree": 0}, "on_each_pair's_order": {"agree": 26, "disagree": 0, "too_close_to_tell": 2}, "mean_difference": 0.0138, "mean_absolute_difference_as_percent_of_the_mean_size": 11.6, "mean_absolute_difference_in_changes_between_members_as_percent_of_their_mean_size": 12.0}, "rev-vdW-DF2 against r²SCAN+rVV10": {"on_each_member's_sign": {"agree": 8, "disagree": 0}, "on_each_pair's_order": {"agree": 24, "disagree": 0, "too_close_to_tell": 4}, "mean_difference": -0.0512, "mean_absolute_difference_as_percent_of_the_mean_size": 24.5, "mean_absolute_difference_in_changes_between_members_as_percent_of_their_mean_size": 19.7}}}]}